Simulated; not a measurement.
{"formula": "Tl2HgBr8", "space_group": "C2/m", "property": "relaxed structure and formation energy", "method": {"name": "r²SCAN+rVV10", "program": "dft", "known_error": "On crystals of molecules or chains in our tests, it missed measured formation enthalpies by 0.07 eV per atom and volumes by 3% on average. Its competing phases and elements may have used any of our builds. Put on one zero, their energies agreed within 0.13 meV per atom in nine of ten, but about one magnetic run in fifty ended in another state."}, "notes": ["The values with spin–orbit coupling rest on a further run, with no atom moved. All the others leave it out.", "The hull is built from a list of measured and predicted phases of these elements, in the same method. Most of those were relaxed by a learned potential and then loosely by DFT, which in a few left the potential's cell as it was.", "Without spin–orbit coupling, which lowers free atoms of Tl, Pb, Bi and Po, the cohesive energy is too high.", "A label such as Br1 counts that element's sites, in the structure's order.", "The formation energy is relative to hcp Tl, solid Hg and solid Br₂.", "The gap of a halide in r²SCAN+rVV10 is typically 25 to 35% too narrow, by our tests."], "caution": "Some of these results are doubtful; see the notes after them.", "structure": {"cell": {"a": 14.177, "b": 7.833, "c": 6.643, "beta": 92.96}, "sites": [["Tl", "4i", 0.1824, 0, 0.6107], ["Hg", "2a", 0, 0, 0], ["Br", "4i", 0.1832, 0, 0.2189], ["Br", "4i", 0.3539, 0, 0.7382], ["Br", "8j", 0.0768, 0.2461, 0.7521]], "relaxed_in": "r²SCAN+rVV10", "before_relaxation": {"source": "a calculated one from the Alexandria database", "space_group": "C2/m", "cell": {"a": 12.117, "b": 11.217, "c": 6.9, "beta": 93.05}, "sites": [["Tl", "4i", 0.2267, 0, 0.6297], ["Hg", "2a", 0, 0, 0], ["Br", "4i", 0.2155, 0, 0.2498], ["Br", "4i", 0.4268, 0, 0.769], ["Br", "8j", 0.1016, 0.1735, 0.7738]]}}, "values": {"formation_energy_eV_per_atom": -0.514, "energy_above_hull_meV_per_atom": 53, "cohesive_energy_eV_per_atom": 2.09, "band_gap_eV": 1.48, "gap_is_direct": false, "least_direct_gap_eV": 1.54, "density_g_per_cm3": 5.63, "volume_Å3_per_atom": 33.48, "magnetic_order": "none", "formation_energy_with_spin_orbit_eV_per_atom": -0.505, "band_gap_with_spin_orbit_eV": 1.44, "least_direct_gap_with_spin_orbit_eV": 1.46, "dimensions_of_bonding": 1, "is_polar": false, "nearest_neighbours_Å": {"Tl–Br": 2.53, "Hg–Br": 2.79}, "neighbours": {"Tl": "4 Br (1 at 2.53, 1 at 2.60 and 2 at 2.64 Å) [TlBr₄ tetrahedron, angles 94 to 116°]", "Hg": "6 Br (4 at 2.79 and 2 at 2.91 Å) [HgBr₆ octahedron, angles 86 to 94°]", "Br1": "1 Tl at 2.60 Å and 1 Hg at 2.91 Å (Tl–Br–Hg 117°)", "Br2": "1 Tl at 2.53 Å", "Br3": "1 Tl at 2.64 Å and 1 Hg at 2.79 Å (Tl–Br–Hg 87°)"}, "shortest_distances_of_other_pairs_Å": {"Tl–Hg": 3.75}, "lowest_mixture_of_other_formulas": [{"formula": "TlBr3", "space_group": "C2/m", "share_of_atoms": 0.727, "formation_energy_eV_per_atom": -0.577, "structure_is_by_analogy": true}, {"formula": "HgBr2", "space_group": "Cmc2_1", "share_of_atoms": 0.273, "formation_energy_eV_per_atom": -0.542, "structure_is_from": "the Materials Project"}], "energy_above_that_mixture_meV_per_atom": 53}, "notes_on_the_results": {"notes": ["DFT reaches this structure both by itself and after a learned potential has taken the relaxation's first steps. No distortion of lower symmetry was looked for, except any that an order of spins or orbitals brings, so the crystal may be unstable against one.", "The crystal's relaxation moved far from the starting structure.", "Through its 4 Br, Tl shares an edge with 1 Hg, and a corner with 1 Hg. Through its 6 Br, Hg shares edges with 2 Tl, and corners with 2 Tl.", "The strongest bonds, judged by their lengths, form chains, and the shortest contact between those is Br–Br at 3.73 Å.", "No moments survive from a start with parallel spins.", "The band gap is indirect, from a point near k = (0.5, 0, −0.13) to Γ. At their nearest, the two edges' k-points lie 0.25 Å⁻¹ apart. The least direct gap lies at Γ. Here k is in the reciprocal axes of the conventional cell."]}, "run_times": {"relaxation_and_ground_state": ["The learned potential PET-MAD, first guess at the structure, which DFT may not use (11 atoms): 12 s on 4 vCPUs (AMD EPYC).", "r²SCAN+rVV10 single point, 3 runs (11 atoms, 24 k-points): from 6 s to 11 s (spin-polarised) on 4 vCPUs (AMD EPYC), summing to 27 s.", "r²SCAN+rVV10 relaxation, 6 runs (11 atoms): from 5 s (24 k-points, 2 steps) to 25 s (24 k-points, 14 steps) on 16 vCPUs, summing to 75 s.", "r²SCAN+rVV10 single point with band energies (11 atoms, 30 k-points, bands at 67 k-points): 5 s on 16 vCPUs (Intel Xeon).", "r²SCAN+rVV10 single point with band energies (11 atoms, 30 k-points, bands at 20 k-points): 9 s on 4 vCPUs (AMD EPYC).", "r²SCAN+rVV10+SOC single point with band energies (11 atoms, 24 k-points, bands at 11 k-points): 12 s on 16 vCPUs (Intel Xeon).", "Together these used 28 vCPU-minutes."]}}